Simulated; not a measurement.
{"formula": "Y5Al2Bi2", "space_group": "Cmce", "property": "plasma frequency and Fermi velocity", "method": {"name": "r²SCAN+rVV10", "program": "The DFT code and BoltzTraP2 26.3.1", "known_error": "In our tests on 28 metals, its plasma frequencies missed the measured ones by 13% in the median and were mostly too high, most of all in the magnets Fe and FeSn, at 1.7 and 2.6 times the measured."}, "notes": ["BoltzTraP2 interpolated the bands from 207 irreducible k-points. The sums over the Fermi surface are at 300 K, without spin–orbit coupling. The plasma frequency is Drude's, unscreened. All electrons are taken to have one mean free path λ, which isn't calculated. Correlations that make electrons heavier are left out.", "These are the figures of the magnetic order that is given, and can change much with that order."], "caution": "The crystal's structure or ground state is in some doubt; see the notes after the results.", "structure": {"cell": {"a": 15.613, "b": 8.044, "c": 8.043}, "sites": [["Y", "4a", 0, 0, 0], ["Y", "16g", 0.1299, 0.1703, 0.3308], ["Al", "8f", 0, 0.1214, 0.6207], ["Bi", "8d", 0.2062, 0, 0]], "relaxed_in": "r²SCAN+rVV10", "starting_structure": "a calculated one from the Alexandria database"}, "values": {"plasma_frequency_eV": 1.25, "rms_fermi_velocity_1e5_m_per_s": 2.35, "resistivity_times_mean_free_path_1e-16_ohm_m2": 81.5, "lowest_plasma_frequency_eV": 0.83, "highest_plasma_frequency_eV": 1.54, "resistivity_times_mean_free_path_along_best_axis_1e-16_ohm_m2": 54.2, "resistivity_times_mean_free_path_along_worst_axis_1e-16_ohm_m2": 177, "spin_polarisation_of_current_percent": 57}, "ground_state": {"method": "r²SCAN+rVV10", "program": "dft", "energy_above_hull_meV_per_atom": 0, "magnetic_order": "ferromagnetic"}, "notes_on_the_results": {"notes": ["The plasma frequency is 1.54 eV along c, 1.28 along b and 0.83 along a, with a root mean square of 1.25.", "The resistivity times λ is 54.2 × 10⁻¹⁶ Ω m² along c, 78.8 along b and 177 along a, with a harmonic mean of 81.5.", "The mean plasma frequency is 1.11 eV for the majority spin and 0.58 eV for the minority spin, which add in squares. In these sums the two spins have 0.23 and 0.08 states per eV and atom, with root-mean-square velocities of 2.43 and 2.10 × 10⁵ m/s. With one relaxation time, the current's spin polarisation is 57%, in favour of the majority spin.", "The remaining notes are on the crystal's structure and ground state.", "DFT often gives a metal weak moments that the real one lacks, so this one's may not be real."]}, "run_times": {"this_property": ["r²SCAN+rVV10 single point with band energies, 5 runs (18 atoms, 200 k-points, spin-polarised): from 49 s (bands at 36 k-points) to 2.4 min (bands at 320 k-points) on 16 vCPUs (AMD EPYC), summing to 7.8 min.", "BoltzTraP2, band interpolation and Boltzmann transport, 3 runs (18 atoms, 17 bands): from 3 s (36 irreducible k-points) to 4 s (207 irreducible k-points) on 4 vCPUs (Intel Xeon), summing to 10 s.", "Together these used 2.1 vCPU-hours."]}}